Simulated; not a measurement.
{"formula": "Y6Ni2Au", "space_group": "Immm", "property": "relaxed structure and formation energy", "method": {"name": "r²SCAN", "program": "dft", "known_error": "On alloys and other crystals with few anions or none in our tests, it missed measured formation enthalpies by 0.05 eV per atom and volumes by 1.5% on average."}, "notes": ["A learned potential took the relaxation's first steps, and DFT finished it. No distortion of lower symmetry was looked for, except any that an order of spins or orbitals brings, so the crystal may be unstable against one.", "The values with spin–orbit coupling rest on a further run, with no atom moved. All the others leave it out.", "The hull is built from a list of measured and predicted phases of these elements, in the same method. Most of those were relaxed by a learned potential and then loosely by DFT, which in a few left the potential's cell as it was.", "In our tests the cohesive energies of 22 transition metals missed by 0.4 eV per atom on average, and a compound carries its elements' errors in proportion.", "The states at the Fermi level are averaged over about 0.1 eV.", "A label such as Y1 counts that element's sites, in the structure's order.", "The formation energy is relative to hcp Y (ferromagnetic in r²SCAN, unlike the real metal; the moments lower it by about 40 meV per atom), ferromagnetic fcc Ni and fcc Au.", "Our list of phases has no other structure of this formula, so none was compared."], "structure": {"cell": {"a": 9.373, "b": 9.62, "c": 9.789}, "sites": [["Y", "8l", 0, 0.309, 0.2414], ["Y", "8m", 0.1915, 0, 0.1712], ["Y", "8n", 0.2791, 0.3212, 0], ["Ni", "4g", 0, 0.1517, 0], ["Ni", "4i", 0, 0, 0.3828], ["Au", "2b", 0, 0.5, 0.5], ["Au", "2d", 0.5, 0, 0.5]], "relaxed_in": "r²SCAN", "before_relaxation": {"source": "a calculated one from the Alexandria database", "space_group": "Immm", "cell": {"a": 9.386, "b": 9.603, "c": 9.892}, "sites": [["Y", "8l", 0, 0.3089, 0.2414], ["Y", "8m", 0.192, 0, 0.1725], ["Y", "8n", 0.2804, 0.3204, 0], ["Ni", "4g", 0, 0.1523, 0], ["Ni", "4i", 0, 0, 0.381], ["Au", "2b", 0, 0.5, 0.5], ["Au", "2d", 0.5, 0, 0.5]]}}, "values": {"formation_energy_eV_per_atom": -0.384, "energy_above_hull_meV_per_atom": 27, "cohesive_energy_eV_per_atom": 4.54, "band_gap_eV": 0.0, "states_at_fermi_level_per_eV_per_atom": 0.99, "unenhanced_sommerfeld_coefficient_mJ_per_K2_per_mol_of_atoms": 2.34, "density_g_per_cm3": 6.38, "volume_Å3_per_atom": 24.52, "magnetic_order": "none", "formation_energy_with_spin_orbit_eV_per_atom": -0.393, "band_gap_with_spin_orbit_eV": 0.0, "states_at_fermi_level_with_spin_orbit_per_eV_per_atom": 1.0, "dimensions_of_bonding": 3, "is_polar": false, "nearest_neighbours_Å": {"Ni–Ni": 2.29, "Y–Ni": 2.74, "Y–Au": 2.99}, "neighbours": {"Y1": "2 Ni at 2.81 and 3.28 Å, 2 Au at 2.99 and 3.13 Å and 9 Y at 3.50 to 3.67 Å", "Y2": "3 Ni (1 at 2.74 and 2 at 2.86 Å), 1 Au at 3.34 Å and 10 Y at 3.35 to 3.66 Å", "Y3": "3 Ni (2 at 2.93 and 1 at 3.08 Å), 2 Au at 3.13 and 3.72 Å and 9 Y at 3.44 to 3.66 Å", "Ni1": "8 Y (2 at 2.81, 4 at 2.86 and 2 at 3.08 Å), 1 Ni at 2.92 Å and 1 Au at 3.35 Å", "Ni2": "1 Ni at 2.29 Å and 8 Y (2 at 2.74, 4 at 2.93 and 2 at 3.28 Å)", "Au1": "12 Y (4 at 3.13, 4 at 3.34 and 4 at 3.72 Å) [icosahedron]", "Au2": "8 Y (4 at 2.99 and 4 at 3.13 Å) and 2 Ni at 3.35 Å"}, "lowest_mixture_of_other_formulas": [{"formula": "Y3Ni", "space_group": "Pnma", "share_of_atoms": 0.444, "formation_energy_eV_per_atom": -0.206, "structure_is_from": "the Materials Project"}, {"formula": "Y2Au", "space_group": "Pnma", "share_of_atoms": 0.333, "formation_energy_eV_per_atom": -0.709, "structure_is_from": "the Materials Project"}, {"formula": "YNi", "space_group": "Pnma", "share_of_atoms": 0.222, "formation_energy_eV_per_atom": -0.374, "structure_is_from": "the Materials Project"}], "energy_above_that_mixture_meV_per_atom": 27}, "notes_on_the_results": {"notes": ["The relaxed crystal is itself among the listed phases, one from Alexandria.", "No lower state came from starting with parallel or opposed spins."]}, "run_times": {"relaxation_and_ground_state": ["The learned potential PET-OMat, first guess at the structure, which DFT may not use (18 atoms): 10 s on 4 vCPUs (AMD EPYC).", "r²SCAN single point, 2 runs (18 atoms): 39 s (72 k-points, light settings) and 3.2 min (3×3×3 k-mesh, spin-polarised) on 4 vCPUs (Intel Xeon).", "r²SCAN single point, 19 runs (18 atoms): from 26 s to 4.2 min (both of those: 72 k-points, spin-polarised, light settings) on 16 vCPUs, summing to 24 min.", "r²SCAN relaxation (18 atoms, 96 k-points, 7 steps): 1.8 min on 16 vCPUs (AMD EPYC).", "r²SCAN single point with band energies (18 atoms, 96 k-points, bands at 107 k-points): 71 s on 16 vCPUs (Intel Xeon).", "r²SCAN single point with density of states (18 atoms, 45 k-points, 360-point k-mesh for the density of states): 29 s on 16 vCPUs (AMD EPYC).", "r²SCAN+SOC single point with density of states (18 atoms, 45 k-points, 360-point k-mesh for the density of states): 6.4 min on 16 vCPUs (Intel Xeon).", "Together these used 9.4 vCPU-hours."]}}